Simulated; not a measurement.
{"formula": "KClO3", "space_group": "P2_1/m", "property": "relaxed structure and ground state", "method": {"name": "rVV10", "program": "VASP 6.6.1", "in_general": "The crystal is relaxed with density functional theory in VASP, a plane-wave PAW code, using rVV10, a nonlocal van der Waals functional, with spin. DFT starts from a learned potential's guess (PET-MAD or PET-OMat) where that lies near the starting structure, and from the starting structure too where the guess goes far. A few collinear magnetic orders are tried wherever a moment survives, and the relaxation keeps the starting symmetry unless such an order lowers it. All this is at 0 K, for perfectly ordered crystals, without zero-point energy, spin–orbit coupling or a Hubbard U. VASP gives the energies, forces and stresses, and our own optimiser moves the atoms and the cell, with the stress corrected for the finite cutoff."}, "values": {"volume_Å3_per_atom": 16.83, "density_g_per_cm3": 2.42, "formation_energy_eV_per_atom": -0.829, "band_gap_eV": 5.13, "least_direct_gap_eV": 5.16, "magnetic_order": "none"}, "structure": {"cell": {"a": 4.616, "b": 5.575, "c": 6.874, "beta": 107.96}, "sites": [["K", "2e", 0.1472, 0.25, 0.2925], ["Cl", "2e", 0.4493, 0.25, 0.8271], ["O", "2e", 0.7947, 0.25, 0.8832], ["O", "4f", 0.3382, 0.0309, 0.693]], "relaxed_in": "rVV10", "starting_structure": "a measured one from the Crystallography Open Database", "before_relaxation": {"space_group": "P2_1/m", "cell": {"a": 4.63, "b": 5.568, "c": 6.968, "beta": 108.37}, "sites": [["K", "2e", 0.1469, 0.25, 0.2914], ["Cl", "2e", 0.4465, 0.25, 0.8255], ["O", "2e", 0.7844, 0.25, 0.8835], ["O", "4f", 0.3399, 0.0361, 0.6943]]}}, "measured": ["Measured at an unlisted temperature: a = 4.630 Å, b = 5.568 Å, c = 6.968 Å and β = 108.37° (Acta Crystallographica B 37, 913, 1981; COD 2106873). The relaxed volume is 1.3% smaller. In the measured cell, the relaxed fractional coordinates put every atom within 0.05 Å of its measured place."], "notes_on_the_results": {"notes": ["Relaxed KClO₃: space group P2_1/m, 10 atoms in the primitive cell, 16.83 Å³ per atom, 2.42 g/cm³", "Neighbours: K has 9 O at 2.76 to 3.08 Å. Cl has 3 O at 1.52 Å. O1 has 1 Cl at 1.52 Å and 3 K (1 at 2.78 and 2 at 3.08 Å). O2 has 1 Cl at 1.52 Å and 3 K (1 at 2.76, 1 at 2.82 and 1 at 2.89 Å).", "Formation energy: −0.829 eV per atom, from bcc K (space group Im-3m), Cl₂ molecules and O₂ molecules.", "Magnetism: no moments survive from a start with parallel spins.", "Band gap (rVV10): 5.13 eV, indirect, from the zone-boundary point k = (0.5, 0, 0) to a point near k = (0.49, 0.32, −0.47). The least direct gap is 5.16 eV, at a point near k = (0.5, 0.28, −0.49). Here k is in the reciprocal axes of the conventional cell."]}, "run_times": {"this_calculation": ["VASP, rVV10 single point, 2 runs (10 atoms): 37 s (24 k-points, spin-polarised, light settings) and 69 s (144 k-points) on 16 vCPUs (AMD EPYC).", "The learned potential PET-OMat, finite-difference Hessian to precondition DFT's relaxation (10 atoms): 15 s on 4 vCPUs (AMD EPYC).", "VASP, rVV10 relaxation (10 atoms, 24 k-points, 4 steps): 1.8 min on 16 vCPUs (AMD EPYC).", "VASP, rVV10 single point with band energies (10 atoms, 60 k-points, bands at 185 k-points): 1.9 min on 16 vCPUs (AMD EPYC).", "Together these used 90 vCPU-minutes."]}}